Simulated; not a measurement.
{"formula": "InAl4Sb5", "space_group": "Imm2", "property": "point defect", "of": {"defect": "Sb on In's site"}, "method": {"name": "HSE06 supercell at one k-point, with the atoms held where r²SCAN+rVV10 left them after a search in PBEsol, and corrected for its size", "program": "VASP 6.6.1, with our DFT code for the band gap and the permittivities, and pydefect 0.10.1 for the correction", "known_error": "This sort of defect wasn't checked systematically, but donors' levels deeper than 0.1 eV were 0.3 eV from measured ones on average, and anion vacancies' 0.5 eV."}, "notes": ["Charges from +2 to −4 were calculated, in a supercell of 50 atoms whose images lie 10.8 Å apart. There, at one mean-value k-point, away from Γ, VASP relaxed 25 defect structures with PBEsol, and then, with r²SCAN+rVV10, the best at each charge that the defect held. A relaxation stops, often at its first step in the second functional, once it is predicted to gain under 4 meV more in the first or 8 meV in the second, and that gain is counted. One that runs out of steps may have up to 50 meV left. The size correction (after Kumagai and Oba) uses a static permittivity of 12.3.", "Only the nearest neighbours are listed, so longer bonds may be left out.", "The remaining notes are on the crystal's structure and ground state.", "The gap in r²SCAN+rVV10 is typically 20 to 30% too narrow, by our tests.", "With spin–orbit coupling a gap in r²SCAN+rVV10 is usually too narrow, so it needn't be nearer the real one than the gap without."], "caution": "Some of these results are doubtful; see the notes after them.", "structure": {"cell": {"a": 4.401, "b": 22.021, "c": 6.23}, "sites": [["In", "2a", 0, 0, 0], ["Al", "4d", 0, 0.2021, 0.0005], ["Al", "4d", 0, 0.3975, 0.9989], ["Sb", "2b", 0, 0.5, 0.2244], ["Sb", "4d", 0, 0.1053, 0.2564], ["Sb", "4d", 0, 0.3, 0.2548]], "relaxed_in": "r²SCAN+rVV10", "starting_structure": "a calculated one, made by putting other elements into a structure from the Materials Project or the Crystallography Open Database and relaxing it with the learned potential PET-OMat"}, "values": {"host_band_gap_eV": 1.6, "stable_charges": [2, 1, 0, -2], "further_charges_may_be_stable": true, "transition_levels": [{"charges": "+2/+1", "above_valence_band_eV": 0.37, "below_conduction_band_eV": 1.23}, {"charges": "+1/0", "above_valence_band_eV": 0.75, "below_conduction_band_eV": 0.85}, {"charges": "0/-2", "above_valence_band_eV": 1.58, "below_conduction_band_eV": 0.02}]}, "ground_state": {"method": "r²SCAN+rVV10", "program": "our DFT code", "energy_above_hull_meV_per_atom": 3, "magnetic_order": "none"}, "notes_on_the_results": {"notes": ["VASP then ran HSE06 on six of the defect's structures and on the perfect cell, with the atoms held. Those are the states that were stable in r²SCAN or might become so, and the hybrid hasn't tested any other charge. The valence-band top is the perfect cell's highest level, moved by r²SCAN's step from its k-point to the true top, and the gap of 1.6 eV is HSE06's by our DFT code. These values leave out spin–orbit coupling, which narrows the ground state's gap by 0.18 eV.", "As the Fermi level rises through the gap, the defect's charge goes from +2 to +1, then 0, then −2. (+2/+1) lies 0.37 eV above the valence-band top and 1.23 eV below the conduction-band bottom. (+1/0) lies 0.75 eV above the valence-band top and 0.85 eV below the conduction-band bottom. (0/−2) lies 1.58 eV above the valence-band top and 0.02 eV below the conduction-band bottom. It takes more than one electron at once, but there the charge −1 lies 0.01 eV higher, so near that a negative U isn't shown.", "Counting from the valence-band top, the study from r²SCAN+rVV10's energies, in the same gap, has (+2/+1) at 0.27 eV; (+1/0) at 0.68 eV; (0/−1) at 1.45 eV; (−1/−2) at 1.47 eV.", "At a charge of +2, it has 4 Sb at 2.83 to 2.87 Å, where In had 4 Sb at 2.80 Å. At a charge of +1, with one unpaired electron and 82% of the atoms' spin on five Sb, it has 4 Sb at 2.86 to 2.94 Å, where In had 4 Sb at 2.80 Å. At a charge of 0, it has 4 Sb at 2.88 to 2.99 Å, where In had 4 Sb at 2.80 Å. At a charge of −2, it has 1 Al at 2.83 Å and 3 Sb at 2.90 to 3.04 Å, where In had 4 Sb at 2.80 Å (of which 1 Sb is now 3.56 Å away), and lies 1.2 Å off the site, and one Sb atom has moved 1.1 Å away from the defect's site.", "That near the conduction-band bottom, and at so high a charge, (0/−2) may not lie in the gap at all, given the error of the correction for the cell's size."]}, "run_times": {"this_property": ["Our DFT code, r²SCAN single point, 2 runs (10 atoms): 10 s (25 k-points) and 25 s (120 k-points) on 4 vCPUs (Intel Xeon).", "Our DFT code, r²SCAN single point with band energies, 5 runs (10 atoms): from 6 s (25 k-points, bands at 7 k-points) to 62 s (25 k-points, bands at 63 k-points) on 4 vCPUs, summing to 1.8 min.", "Our DFT code, HSE06 single point with band energies (10 atoms, 64 k-points, bands at 3 k-points): 3.0 min on 16 vCPUs (AMD EPYC).", "Our DFT code, r²SCAN DFPT Γ-point phonons, permittivity and Born charges with their ground state (10 atoms, 80 k-points, 280-point k-mesh for the density and further k-points of its own for the field's response): 2.2 min on 16 vCPUs (AMD EPYC).", "pydefect, finite-size charge corrections, 31 runs: 2 to 4 s each on 4 vCPUs, summing to 81 s.", "Its runs, timed or not, include those on the perfect crystal, and the semilocal search for the defect's structures."]}}